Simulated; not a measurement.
{"formula": "Bi3SBr7", "space_group": "P3m1", "property": "Bader charges", "method": {"name": "r²SCAN+rVV10, with Bader's analysis of the density", "program": "our DFT code", "known_error": "In our tests on over 100 crystals, our DFT code's and VASP's mean charges of an element differed by 0.01 e in the median, and by about 0.3 e at most, in perchlorates, where our DFT code's match a calculation with all the electrons."}, "notes": ["A Bader charge is not an oxidation state: in a salt it's usually smaller, and in an alloy it also counts how the atoms share the space.", "Our own script averages the atoms' charges, and gives any maximum of the density on a bond between two like atoms of a non-metal or metalloid to those atoms.", "The values leave out spin–orbit coupling.", "The remaining notes are on the crystal's structure and ground state.", "Without spin–orbit coupling, the gap in r²SCAN+rVV10 of a compound of Pb, Bi or Po can be far wider than the real one, as it is in PbTe and Bi₂Te₃.", "With spin–orbit coupling a gap in r²SCAN+rVV10 is usually too narrow, so it needn't be nearer the real one than the gap without."], "values": {"mean_charges_e": {"Bi": 1.47, "S": -0.81, "Br": -0.51}, "mean_basin_volumes_Å3": {"Bi": 22.2, "S": 32.1, "Br": 38.1}}, "structure": {"cell": {"a": 8.17, "c": 6.344}, "sites": [["Bi", "3d", 0.1607, 0.8393, 0], ["S", "1a", 0, 0, 0.2295], ["Br", "1b", "1/3", "2/3", 0.7147], ["Br", "3d", 0.5029, 0.4971, 0.2502], ["Br", "3d", 0.8343, 0.1657, 0.7298]], "relaxed_in": "r²SCAN+rVV10", "starting_structure": "a calculated one, made by putting other elements into a structure from the Materials Project or the Crystallography Open Database and relaxing it with the learned potential PET-OMat"}, "ground_state": {"method": "r²SCAN+rVV10", "program": "our DFT code", "energy_above_hull_meV_per_atom": 15, "magnetic_order": "none"}, "run_times": {"this_property": ["Our DFT code, r²SCAN+rVV10 single point with Bader charges (11 atoms, 150 k-points): 52 s on 4 vCPUs (Intel Xeon)."]}}